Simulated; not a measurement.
{"series": "The resistivity of foreign atoms between the sites of HfAl", "what_changes": "the foreign element", "about": "These values are gathered from the members' own records, and the series may have further members that aren't given here. A pair of members is compared in the methods that have both. The methods disagree on it if two put it in opposite orders, each by more than any stated margin, and it's otherwise too close to tell if one is within that margin. Signs are counted likewise. A percentage is null where the mean size is within the margin. Agreement between methods doesn't show that they're right.", "quantities": [{"quantity": "the added resistivity in the dilute limit, in µΩ·cm per at.%, as a mean over directions", "methods_and_checks": ["The cold residual resistivity of a lone relaxed defect, by plane-wave PAW DFT, with no spin–orbit coupling. This method passed its lab check on elemental metals. The main method differed from the measured residual resistivities of 67 solutes and vacancies, in 12 elemental metals, by 30% on average, where our limit for passing is 35%. The 6 vacancies were off by a factor of 1.6 on average (5 too high), and the 12 solutes in cobalt by a factor of 1.6 on average (11 too low). The worst was a magnetic solute, too low by a factor of 4.9 in r²SCAN, but within a quarter in three other functionals. The main method differed from 6 less certain values, among them Ru's only two, by a factor of 2.3 on average. We found no measurement for Rh, Ir or a compound."], "members": [{"member": "C", "r²SCAN": 13.9, "PBEsol": 14.0, "RPBE": 14.1, "LAK": 14.0}, {"member": "N", "r²SCAN": 16.2, "PBEsol": 16.3, "RPBE": 16.4, "LAK": 16.2}, {"member": "Cl", "r²SCAN": 28.4, "PBEsol": 29.0, "RPBE": 28.8, "LAK": 27.7}], "agreement": {"margin": 0.1, "all methods": {"on_each_member's_sign": {"agree": 3, "disagree": 0}, "on_each_pair's_order": {"agree": 3, "disagree": 0}}, "PBEsol against r²SCAN": {"on_each_member's_sign": {"agree": 3, "disagree": 0}, "on_each_pair's_order": {"agree": 3, "disagree": 0}, "mean_difference": 0.267, "mean_absolute_difference_as_percent_of_the_mean_size": 1.4, "mean_absolute_difference_in_changes_between_members_as_percent_of_their_mean_size": 3.4}, "RPBE against r²SCAN": {"on_each_member's_sign": {"agree": 3, "disagree": 0}, "on_each_pair's_order": {"agree": 3, "disagree": 0}, "mean_difference": 0.267, "mean_absolute_difference_as_percent_of_the_mean_size": 1.4, "mean_absolute_difference_in_changes_between_members_as_percent_of_their_mean_size": 1.4}, "LAK against r²SCAN": {"on_each_member's_sign": {"agree": 3, "disagree": 0}, "on_each_pair's_order": {"agree": 3, "disagree": 0}, "mean_difference": -0.2, "mean_absolute_difference_as_percent_of_the_mean_size": 1.4, "mean_absolute_difference_in_changes_between_members_as_percent_of_their_mean_size": 5.5}}}]}